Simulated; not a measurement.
{"step": "HfH(NH)F* → HfH(NH)* + F*", "face": "HfN(100)", "about": "Part of a network of reactions for the thermal atomic layer deposition of HfN on itself. The slab was cut from the crystal at rev-vdW-DF2's lattice (a = 4.529 Å), and is 6.9 Å thick, with its lowest 50% of atoms held and Hf and N outermost. In rev-vdW-DF2 it had the lowest surface energy of 6 endings with the film's own formula, of 6 low-index faces that aren't polar, each in its smallest cell. In rev-vdW-DF2's tests of this slab with Cl, CO and an adatom, a finer k-mesh than the energies' moved an energy of adsorption by up to 0.02 eV (1.1%), a wider cell (where the site was the same) by 0.01 eV (0.6%), and more held layers by 0.07 eV (3.0%), where the percentages are of those energies' mean size. Its low work function can bring the program's warning of density in the vacuum, but 7.5 Å more vacuum moved the energies of NH₃, NH₂ and Br by at most 0.001 eV (0.1% of their binding). Vibrations are taken on a rigid slab, so by the reduced mass the stretch of a bond to one of its N, other than H's, can be a quarter or more too low.", "method": "Plane-wave PAW DFT in our DFT code. rev-vdW-DF2 made the structures and vibrations, from starts that learned potentials proposed, and r²SCAN+rVV10, optB88-vdW and RPBE are single points on those structures. optB88-vdW is close kin to rev-vdW-DF2, so their agreement shows little, and RPBE has no dispersion, so it binds large fragments too weakly. A star marks what is adsorbed. Each fragment is alone in its cell on a clean face, where a film that grows is crowded and rough. Energies are electronic, with no zero-point energy unless they say so. The slab is Hf40N40, with its lowest 40 atoms held, in a cell of 1.03 nm² by 22.5 Å, with a dipole correction. Its k-mesh is 2×2 shifted for structures and 3×3 for energies, which are extrapolated from a Gaussian smearing of 0.2 eV. Each energy had a search for lower electronic states. rev-vdW-DF2's also tested for a magnet, and the other methods have spin only where it found one. Wavenumbers are with the slab held still, so by the reduced mass the stretch of a bond to one of its atoms is too low, by up to about half where that atom is much the lighter. Reactants and products are each at their lowest found, and apart, from runs that aren't among those timed here. Atoms count as bonded within 1.22 times the sum of their covalent radii plus 0.1 Å, and hollows of different stacking aren't told apart.", "search": "The learned potential PET-MAD began 18 scans and 40 guesses with the bonds half made, and refined the lowest, which it also tried at 24 other places. Another learned potential climbed from 32 copies of the lowest tops. DFT tried 2 of the lowest paths, and a lower one may exist. Moves between sites and conformers are taken to be faster than the step. One calculator jumped between all these structures, which is the likely cause of any warning on its trajectory's energy.", "known_errors": ["Against 15 barriers of small molecules on Ru, Rh, Ir and NiAl, derived from measurements (three are those of functionals that match molecular beams, one of them RPBE), the mean absolute error was 0.41 eV (46% of the mean size) in rev-vdW-DF2, 0.50 (55%) in r²SCAN+rVV10, 0.35 (39%) in optB88-vdW and 0.16 (18%) in RPBE. On average rev-vdW-DF2 put the 7 from the gas 0.56 eV (77%) too low, the 5 splittings on the surface 0.29 eV (31%) too low and the 3 recombinations 0.28 eV (22%) too high. In rev-vdW-DF2, 29 differences between them of over 0.2 eV (0.87 on average) were 58% off, and 86% had the right sign. So rev-vdW-DF2 missed our pass mark (0.2 eV and 25%, with differences under 50% off and 85% right in sign). RPBE met it. Trends between faces are barely tested. No measured case had a halogen, a precursor or a large ligand, or was on Mo or a silicide.", "In all 26 whole reactions that were checked against tabulated enthalpies (of metal halides, carbonyls and RuO₄), all four methods put the way from the gaseous precursor to the film too far uphill, by a mean 1.6 to 1.9 eV a molecule (47% to 57% of the mean size). Their spread doesn't show this error, and how it's shared among the steps is unknown.", "A random 162 steps were searched again on PET-MAD alone, about three times as hard and from another seed. In rev-vdW-DF2 its top was over 0.1 eV lower (about 14% of a typical barrier) in 24, and that much higher in 11. Only 10 of the lower ones were converged saddles that lead to the products, and those were at most 0.5 eV lower.", "As a test of the program alone, VASP made r²SCAN+rVV10 single points on the same structures for 1099 steps of smaller fragments without spin. Its barriers differed from our DFT code's by a mean 0.004 eV (0.6% of their mean size), and by at most 0.03."], "outcome": "The top is a saddle that was converged on DFT's forces, with a negative curvature along its mode. DFT relaxations from its two sides gave the structures before and after it. Those could stop at 0.05 eV/Å, so either may be a shelf and no true minimum.", "top_above_the_reactants_eV": {"rev-vdW-DF2": 1.29, "r²SCAN+rVV10": 1.22, "optB88-vdW": 1.22, "RPBE": 1.47, "range": "0.25 eV, 19% of their mean size (0.07 eV without RPBE)"}, "reaction_energy_eV": {"rev-vdW-DF2": 0.47, "r²SCAN+rVV10": 0.33, "optB88-vdW": 0.4, "RPBE": 0.53, "range": "0.20 eV, 46% of their mean size (0.14 eV without RPBE)", "signs": "agree"}, "rates": {"about": "By transition-state theory, at kT/h over the highest in free energy of the top and the two sides, with no tunnelling, diffusion or count of equivalent paths. Where two fragments meet, a constant is per site, and is to be multiplied by both coverages. The adsorbate's atoms vibrate harmonically on a rigid slab, with imaginary modes and those under 50 cm⁻¹ raised to that, which understates the entropy of what is loosely bound.", "°C": [200, 300, 400], "forward": {"rev-vdW-DF2_zero_point_change_to_the_top_eV": -0.04, "rev-vdW-DF2_prefactor_over_the_top_at_300_°C_per_s": "1.3e+12", "log10_rate_constant_per_s": {"rev-vdW-DF2": [-1.3, 1.0, 2.7], "r²SCAN+rVV10": [-0.5, 1.7, 3.3], "optB88-vdW": [-0.5, 1.7, 3.3], "RPBE": [-3.2, -0.5, 1.4], "range": [2.7, 2.2, 1.9], "range_without_RPBE": [0.8, 0.7, 0.6]}}, "backward": {"rev-vdW-DF2_zero_point_change_to_the_top_eV": -0.01, "rev-vdW-DF2_prefactor_over_the_top_at_300_°C_per_s": "2.0e+12", "log10_rate_constant_per_s": {"rev-vdW-DF2": [3.6, 5.1, 6.2], "r²SCAN+rVV10": [2.9, 4.6, 5.7], "optB88-vdW": [3.6, 5.1, 6.2], "RPBE": [2.3, 4.1, 5.3], "range": [1.3, 1.0, 0.9], "range_without_RPBE": [0.7, 0.5, 0.5]}}}, "in_rev-vdW-DF2": {"apart": {"HfH(NH)F*": "Hf to 4 Hf and 1 N; H to 1 Hf; N to 1 Hf", "HfH(NH)*": "Hf to 4 Hf and 1 N; H to 1 Hf; N to 1 Hf", "F*": "F to 1 Hf"}, "along_the_path": {"before": {"eV_against_the_top_on_the_structures_mesh": -0.88, "parting_Hf1–F2_Å": 2.13, "bonded": "Hf to 4 Hf and 1 N; F to 1 Hf; H to 1 Hf; N to 1 Hf"}, "top": {"eV_against_the_top_on_the_structures_mesh": 0.0, "parting_Hf1–F2_Å": 3.61, "bonded": "Hf to 4 Hf and 1 N; F to 2 Hf; H to 1 Hf; N to 1 Hf"}, "after": {"eV_against_the_top_on_the_structures_mesh": -0.69, "parting_Hf1–F2_Å": 5.04, "bonded": "Hf to 4 Hf and 1 N; F to 1 Hf; H to 1 Hf; N to 1 Hf"}}, "at_the_top": {"bonds_to_the_slab_Å": {"Hf1–N(s)": [2.06], "Hf1–Hf(s)": [3.01, 3.06, 3.14, 3.29], "F2–Hf(s)": [2.1, 2.59], "H3–Hf(s)": [2.02], "N4–Hf(s)": [2.13]}, "own_bonds_Å": {"Hf1–H3": 2.09, "Hf1–N4": 1.99, "N4–H5": 1.02}, "bader_charge_e": -1.28, "bader_charges_e": {"Hf1": 1.28, "F2": -0.79, "H3": -0.65, "N4": -1.48, "H5": 0.35}, "work_function_eV": {"clean": 2.87, "with_it": 3.36}, "d_band_centre_of_the_bonded_atoms_when_clean_eV": 1.44, "largest_move_of_a_slab_atom_Å": 0.26, "wavenumbers_cm-1": "96i 72 96 141 160 216 383 395 406 526 561 622 1064 1221 3423", "structure_Å": "Hf1 0.00 0.00 2.07; F2 0.76 3.52 1.80; H3 -1.75 1.15 1.96; N4 1.86 -0.68 2.21; H5 2.63 -0.78 2.88; Hf(s) 1.15 2.35 0.09; Hf(s) 2.20 -0.84 0.11; Hf(s) -1.98 1.24 -0.04; Hf(s) -0.93 -1.94 -0.03; N(s) 0.12 0.22 0.02; Hf(s) 0.14 5.21 -0.07"}}, "run_times": ["a search for a fragment's poses with the learned potential PET-MAD (85 atoms): 425 s on 16 vCPUs (AMD EPYC).", "a search for a step's saddles with the learned potential PET-MAD (85 atoms): 961 s on 16 vCPUs (Intel Xeon).", "rev-vdW-DF2 search for a saddle and its ends in our DFT code, with the learned potential PET-MAD choosing the steps (85 atoms): 838 s on 16 vCPUs (Intel Xeon).", "rev-vdW-DF2 relaxation of a slab in our DFT code (80 atoms): 41 s on 16 vCPUs (AMD EPYC).", "rev-vdW-DF2 single point on a slab in our DFT code, with a search for lower electronic states, 3 runs (80 to 85 atoms): 29 to 1,143 s each on 16 vCPUs (AMD EPYC, Intel Xeon).", "r²SCAN+rVV10 single point on a slab in our DFT code, with a search for lower electronic states, 2 runs (80 to 85 atoms): 362 to 399 s each on 16 vCPUs (Intel Xeon).", "optB88-vdW single point on a slab in our DFT code, with a search for lower electronic states, 2 runs (80 to 85 atoms): 67 to 164 s each on 16 vCPUs (AMD EPYC, Intel Xeon).", "RPBE single point on a slab in our DFT code, with a search for lower electronic states, 2 runs (80 to 85 atoms): 51 to 54 s each on 16 vCPUs (AMD EPYC).", "searches for saddles and their ends with a learned potential, and not DFT (85 atoms): 21 s on one shared H100.", "rev-vdW-DF2 force constants of an adsorbate by finite differences in our DFT code (85 atoms): 481 s on 16 vCPUs (Intel Xeon)."]}